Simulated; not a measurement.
{"formula": "Ba5Fe3F19", "space_group": "I4/m", "property": "altermagnetism and spin splitting", "method": {"name": "r²SCAN+U (U = 2.5 eV on Fe)", "program": "dft", "known_error": "Its classing of a given order agreed with a second analysis for all 137 antiferromagnets in our tests, and r²SCAN overstated the largest splitting by 40% in the one metal that we set against photoemission (Yang et al., arXiv:2405.12575)."}, "notes": ["These values belong to the calculated collinear order, which may well not be the real one, and another order would have others.", "The remaining notes are on the crystal's structure and ground state.", "In our tests on five chlorides and bromides, the gap in r²SCAN with a U was up to 1.5 eV too narrow. We have tested no fluoride, whose gap may be several eV too narrow.", "r²SCAN+U can choose the wrong magnetic order, or give one to a crystal that really has none."], "caution": "The crystal's structure or ground state is in some doubt; see the notes after the results.", "structure": {"cell": {"a": 14.827, "c": 7.717}, "sites": [["Ba", "4d", 0, 0.5, 0.25], ["Ba", "8h", 0.0535, 0.2158, 0], ["Ba", "8h", 0.2554, 0.4241, 0], ["Fe", "4e", 0, 0, 0.2517], ["Fe", "8h", 0.1779, 0.6589, 0], ["F", "2a", 0, 0, 0], ["F", "2b", 0, 0, 0.5], ["F", "8h", 0.0757, 0.3825, 0], ["F", "8h", 0.1152, 0.5442, 0], ["F", "8h", 0.2308, 0.2451, 0], ["F", "16i", 0.0531, 0.8821, 0.2353], ["F", "16i", 0.0905, 0.6977, 0.1743], ["F", "16i", 0.1025, 0.243, 0.3309]], "relaxed_in": "r²SCAN+U (U = 2.5 eV on Fe)", "starting_structure": "a guess, made by putting other elements into another crystal's structure, and relaxing or resizing it with learned potentials"}, "values": {"is_altermagnet": true, "largest_spin_moment_within_a_sphere_μB": 4.07, "wave_type": "d", "mean_splitting_in_the_top_1_eV_of_filled_states_eV": 0.005, "mean_splitting_in_the_bottom_1_eV_of_empty_states_eV": 0.0, "largest_splitting_in_those_filled_states_eV": 0.058, "is_clearly_below_other_sorts_of_order": false, "best_other_order_less_best_altermagnet_meV_per_magnetic_atom": 0.0}, "ground_state": {"method": "r²SCAN+U", "program": "dft", "energy_above_hull_meV_per_atom": 0, "magnetic_order": "antiferromagnetic", "kind_of_order_is_decided_in_this_method": false}, "notes_on_the_results": {"notes": ["In the calculated order, spins are opposed in all of the Fe1–Fe1 pairs at 3.83 Å and in all at 3.88 Å. An element's sites are numbered as they come in the structure. The real crystal's pattern can be another.", "It is an altermagnet, of d-wave type. No translation or inversion takes one spin's atoms to the other's, but a fourfold rotoinversion does. So the two spins' bands are split, with a sign that changes across two surfaces through Γ. Of the orders that were searched, the best that isn't an altermagnet lies within 0.5 meV per Fe of it, which is too close to rank. That compares the best order of each sort on the structure and k-points of the search's rougher runs, and so leaves out what each gains by relaxing. An order that alternates from cell to cell is no altermagnet. For each of the 3 distinct ways to double the cell, the one that is most like this order was also run, with no atom moved from this order's own relaxed structure. The lowest of those, which alternates across the (110) planes, lies within 0.5 meV per Fe of it, which is too close to rank. The energy that is given for the best other order counts the lowest of the doubled cells too.", "The splittings leave out spin–orbit coupling, and are between each band and the same band of the other spin at its k-point. A mean splitting is over a mesh of 251 k-points that is skewed to keep off the planes where symmetry allows no splitting. The largest splitting found in the top 1 eV of the filled states is 0.058 eV, between −1.01 and −0.95 eV from the valence top, at the zone-boundary point k = (0.5, 0.5, 0). Bands are paired in order of energy, which understates a splitting where they cross. Here k is in the reciprocal axes of the conventional cell.", "The remaining notes are on the crystal's structure and ground state.", "The magnetic order is undecided, since the lowest states are too close to rank with confidence."]}, "run_times": {"this_property": ["r²SCAN+U single point with band energies (54 atoms, 45 k-points, bands at 125 k-points, spin-polarised): 4.8 min on 16 vCPUs (AMD EPYC).", "r²SCAN+U single point, 4 runs (spin-polarised): from 40 s (54 atoms, 24 k-points) to 96 s (108 atoms, 12 k-points) on 16 vCPUs, summing to 5.0 min.", "Together these used 2.6 vCPU-hours."]}}